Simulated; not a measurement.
{"formula": "TlSb(CO3)2", "space_group": "C2/c", "property": "relaxed structure and formation energy", "method": {"name": "r²SCAN+rVV10", "program": "our DFT code", "known_error": "On layered crystals in our tests, it missed measured formation enthalpies by 0.08 eV per atom and volumes by 1.9% on average. Its competing phases and elements may have used any of our builds. Put on one zero, their energies agreed within 0.13 meV per atom in nine of ten, but about one magnetic run in fifty ended in another state."}, "notes": ["A learned potential took the relaxation's first steps, and DFT finished it. No distortion of lower symmetry was looked for, except any that an order of spins or orbitals brings, so the crystal may be unstable against one.", "The values with spin–orbit coupling rest on a further run, with no atom moved. All the others leave it out. In our tests on six compounds, our DFT code and VASP differed by 0.01 eV per atom on average in the coupling's effect on the formation energy.", "The hull is built from a list of measured and predicted phases of these elements, in the same method. Most of those were relaxed by a learned potential and then loosely by DFT, which in a few left the potential's cell as it was.", "Without spin–orbit coupling, which lowers free atoms of Tl, Pb, Bi and Po, the cohesive energy is too high.", "A label such as O1 counts that element's sites, in the structure's order.", "Our list of phases has no other structure of this formula, so none was compared.", "The gap in r²SCAN+rVV10 is typically 20 to 30% too narrow, by our tests.", "With spin–orbit coupling a gap in r²SCAN+rVV10 is usually too narrow, so it needn't be nearer the real one than the gap without."], "caution": "Some of these results are doubtful; see the notes after them.", "values": {"formation_energy_eV_per_atom": -1.326, "energy_above_hull_meV_per_atom": 37, "cohesive_energy_eV_per_atom": 5.09, "band_gap_eV": 3.57, "gap_is_direct": false, "least_direct_gap_eV": 3.65, "density_g_per_cm3": 5.14, "volume_Å3_per_atom": 14.41, "magnetic_order": "none", "formation_energy_with_spin_orbit_eV_per_atom": -1.303, "band_gap_with_spin_orbit_eV": 3.37, "least_direct_gap_with_spin_orbit_eV": 3.45, "dimensions_of_bonding": 3, "is_polar": false, "nearest_neighbours_Å": {"C–O": 1.23, "Sb–O": 2.12, "Tl–O": 2.76}, "neighbours": {"Tl": "8 O at 2.76 to 3.27 Å [2 more O at 3.80 Å]", "Sb": "8 O (4 at 2.12 to 2.20 and 4 at 2.73 to 2.89 Å)", "C": "3 O (1 at 1.23, 1 at 1.30 and 1 at 1.34 Å)", "O1": "1 C at 1.34 Å, 2 Sb at 2.12 and 2.73 Å and 1 Tl at 3.10 Å", "O2": "1 C at 1.23 Å, 1 Sb at 2.89 Å and 2 Tl at 2.91 and 3.27 Å", "O3": "1 C at 1.30 Å, 1 Sb at 2.20 Å (C–O–Sb 92°) and 1 Tl at 2.76 Å"}, "shortest_distances_of_other_pairs_Å": {"Sb–C": 2.6, "Tl–C": 3.38, "Tl–Sb": 3.76, "Tl–Tl": 3.97}, "lowest_mixture_of_other_formulas": [{"formula": "CO2", "space_group": "Pa-3", "share_of_atoms": 0.375, "formation_energy_eV_per_atom": -1.384, "structure_is_from": "the Materials Project"}, {"formula": "SbO2", "space_group": "C2/c", "share_of_atoms": 0.3, "formation_energy_eV_per_atom": -1.571, "structure_is_from": "the Materials Project"}, {"formula": "Tl2CO3", "space_group": "C2/m", "share_of_atoms": 0.3, "formation_energy_eV_per_atom": -1.243, "structure_is_from": "the Materials Project"}, {"formula": "C", "share_of_atoms": 0.025}], "energy_above_that_mixture_meV_per_atom": 37}, "structure": {"cell": {"a": 10.645, "b": 8.009, "c": 7.811, "beta": 120.03}, "sites": [["Tl", "4e", 0, 0.0446, 0.25], ["Sb", "4e", 0, 0.5747, 0.25], ["C", "8f", 0.2119, 0.3831, 0.2958], ["O", "8f", 0.0774, 0.3853, 0.1375], ["O", "8f", 0.1857, 0.1927, 0.6987], ["O", "8f", 0.2182, 0.4722, 0.4394]], "relaxed_in": "r²SCAN+rVV10", "before_relaxation": {"source": "a calculated one from the Alexandria database", "space_group": "C2/c", "cell": {"a": 9.23, "b": 10.368, "c": 7.555, "beta": 114.98}, "sites": [["Tl", "4e", 0, 0.1261, 0.25], ["Sb", "4e", 0, 0.5665, 0.25], ["C", "8f", 0.217, 0.3888, 0.2771], ["O", "8f", 0.0718, 0.4055, 0.1245], ["O", "8f", 0.1966, 0.206, 0.7062], ["O", "8f", 0.2482, 0.4837, 0.4051]]}}, "notes_on_the_results": {"notes": ["The crystal's relaxation moved far from the starting structure.", "Through its 8 O, Tl shares edges with 2 Tl, 4 Sb and 2 C, and corners with 2 Sb and 4 C. Through its 8 O, Sb shares edges with 4 Tl, 2 Sb and 2 C, and corners with 2 Tl and 4 C. Through its 3 O, C shares edges with 1 Tl and 1 Sb, and corners with 2 Tl and 2 Sb.", "The crystal's strongest bonds, judged by their lengths, formed chains before its relaxation, and now form a three-dimensional network. A bond that joins them, Tl–O, has shortened from 3.97 to 2.91 Å.", "The formation energy is relative to hcp Tl, rhombohedral Sb, graphite and O₂ molecules.", "No moments survive from a start with parallel spins.", "The band gap is indirect, from a point near k = (0.84, 0, −0.61) to the zone-boundary point k = (1, 0, 0). The least direct gap lies at the zone-boundary point k = (1, 0, 0). Here k is in the reciprocal axes of the conventional cell."]}, "run_times": {"relaxation_and_ground_state": ["The learned potential PET-MAD, first guess at the structure, which DFT may not use (20 atoms): 21 s on 4 vCPUs (AMD EPYC).", "Our DFT code, r²SCAN+rVV10 single point (20 atoms, 36 k-points, spin-polarised): 11 s on 16 vCPUs (Intel Xeon).", "Our DFT code, r²SCAN+rVV10 single point (20 atoms, 24 k-points): 11 s on 4 vCPUs (Intel Xeon).", "Our DFT code, r²SCAN+rVV10 relaxation, 3 runs (20 atoms): from 6 s (36 k-points, 2 steps) to 46 s (36 k-points, 20 steps) on 16 vCPUs (Intel Xeon), summing to 64 s.", "Our DFT code, r²SCAN+rVV10 single point with band energies, 2 runs (20 atoms, 36 k-points): 11 s (bands at 80 k-points) and 12 s (bands at 24 k-points) on 16 vCPUs (Intel Xeon).", "Our DFT code, r²SCAN+rVV10 single point with band energies (20 atoms, 36 k-points, bands at 10 k-points): 16 s on 4 vCPUs (Intel Xeon).", "Our DFT code, r²SCAN+rVV10+SOC single point with band energies, 2 runs (20 atoms, 24 k-points): 9 s (bands at 13 k-points) and 17 s (with a search for the band edges over many further k-points) on 16 vCPUs (Intel Xeon).", "Together these used 36 vCPU-minutes."]}}